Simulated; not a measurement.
{"formula": "YPt7P2", "space_group": "I4/mmm", "property": "relaxed structure and formation energy", "method": {"name": "r²SCAN", "program": "our DFT code", "known_error": "On compounds other than oxides and halides in our tests, it missed measured formation enthalpies by 0.06 eV per atom and volumes by 1.6% on average. Its competing phases and elements may have used any of our builds. Put on one zero, their energies agreed within 0.13 meV per atom in nine of ten, but about one magnetic run in fifty ended in another state."}, "notes": ["A learned potential took the relaxation's first steps, and DFT finished it. No distortion of lower symmetry was looked for, except any that an order of spins or orbitals brings, so the crystal may be unstable against one.", "The values with spin–orbit coupling rest on a further run, with no atom moved. All the others leave it out. In our tests on six compounds, our DFT code and VASP differed by 0.01 eV per atom on average in the coupling's effect on the formation energy.", "The hull is built from a list of measured and predicted phases of these elements, in the same method. Most of those were relaxed by a learned potential and then loosely by DFT, which in a few left the potential's cell as it was.", "In our tests the cohesive energies of 22 transition metals missed by 0.4 eV per atom on average, and a compound carries its elements' errors in proportion.", "The states at the Fermi level are averaged over about 0.1 eV.", "A label such as Pt1 counts that element's sites, in the structure's order.", "The formation energy is relative to hcp Y (ferromagnetic in r²SCAN, unlike the real metal; the moments lower that metal by about 40 meV per Y atom), fcc Pt and black P (measured enthalpies usually start from red P or else from white P, which lies higher).", "Our list of phases has no other structure of this formula, so none was compared."], "values": {"formation_energy_eV_per_atom": -0.696, "energy_above_hull_meV_per_atom": 63, "cohesive_energy_eV_per_atom": 5.76, "band_gap_eV": 0.0, "states_at_fermi_level_per_eV_per_atom": 0.35, "unenhanced_sommerfeld_coefficient_mJ_per_K2_per_mol_of_atoms": 0.82, "density_g_per_cm3": 15.63, "volume_Å3_per_atom": 16.12, "magnetic_order": "none", "formation_energy_with_spin_orbit_eV_per_atom": -0.653, "band_gap_with_spin_orbit_eV": 0.0, "states_at_fermi_level_with_spin_orbit_per_eV_per_atom": 0.32, "dimensions_of_bonding": 3, "is_polar": false, "nearest_neighbours_Å": {"Pt–P": 2.41, "Y–Pt": 2.83}, "neighbours": {"Y": "12 Pt (4 at 2.83 and 8 at 2.95 Å) [cuboctahedron]", "Pt1": "4 Y at 2.83 Å and 8 Pt at 2.95 Å [cuboctahedron]", "Pt2": "4 P at 2.51 Å and 6 Pt (4 at 2.83 and 2 at 2.87 Å) [PtP₄ tetrahedron, angles 105 to 112°]", "Pt3": "2 P at 2.41 Å (112° apart), 7 Pt (4 at 2.83, 1 at 2.87 and 2 at 2.95 Å) and 2 Y at 2.95 Å", "P": "8 Pt (4 at 2.41 and 4 at 2.51 Å) [PPt₈ cube]"}, "shortest_distances_of_other_pairs_Å": {"Y–Y": 4.0}, "lowest_mixture_of_other_formulas": [{"formula": "YPt8P2", "space_group": "C2/m", "share_of_atoms": 0.66, "formation_energy_eV_per_atom": -0.711, "structure_is_by_analogy": true}, {"formula": "YPt5P", "space_group": "P4/mmm", "share_of_atoms": 0.28, "formation_energy_eV_per_atom": -0.867, "structure_is_from": "our own calculations"}, {"formula": "PtP2", "space_group": "Pa-3", "share_of_atoms": 0.06, "formation_energy_eV_per_atom": -0.794, "structure_is_from": "the Materials Project"}], "energy_above_that_mixture_meV_per_atom": 63}, "structure": {"cell": {"a": 3.997, "c": 20.175}, "sites": [["Y", "2a", 0, 0, 0], ["Pt", "2b", 0, 0, 0.5], ["Pt", "4d", 0, 0.5, 0.25], ["Pt", "8g", 0, 0.5, 0.1076], ["P", "4e", 0, 0, 0.3257]], "relaxed_in": "r²SCAN", "before_relaxation": {"source": "a calculated one from the Alexandria database", "space_group": "I4/mmm", "cell": {"a": 4.032, "c": 20.271}, "sites": [["Y", "2a", 0, 0, 0], ["Pt", "2b", 0, 0, 0.5], ["Pt", "4d", 0, 0.5, 0.25], ["Pt", "8g", 0, 0.5, 0.1072], ["P", "4e", 0, 0, 0.3253]]}}, "notes_on_the_results": {"notes": ["Through its 4 P, Pt2 shares edges with 6 Pt, and corners with 16 Pt (Pt–P–Pt 105 to 177°). Through its 2 P, Pt3 shares an edge with 1 Pt, and corners with 12 Pt (Pt–P–Pt 72 to 177°). That count leaves out Y.", "No lower state came from starting with parallel or opposed spins."]}, "run_times": {"relaxation_and_ground_state": ["The learned potential PET-MAD, first guess at the structure, which DFT may not use (10 atoms): 9 s on 4 vCPUs (AMD EPYC).", "Our DFT code, r²SCAN single point, 9 runs: from 7 s (10 atoms, 243 k-points, light settings) to 38 s (20 atoms, 100 k-points, spin-polarised, light settings) on 4 vCPUs (AMD EPYC), summing to 2.3 min.", "Our DFT code, r²SCAN single point, 2 runs (20 atoms, 100 k-points, spin-polarised, light settings): 16 to 17 s each on 16 vCPUs (AMD EPYC).", "Our DFT code, r²SCAN relaxation (10 atoms, 243 k-points, 5 steps): 15 s on 4 vCPUs (AMD EPYC).", "Our DFT code, r²SCAN single point with band energies (10 atoms, 288 k-points, bands at 157 k-points): 15 s on 16 vCPUs (AMD EPYC).", "Our DFT code, r²SCAN single point with density of states (10 atoms, 144 k-points, 1,152-point k-mesh for the density of states): 18 s on 4 vCPUs (AMD EPYC).", "Our DFT code, r²SCAN+SOC single point with density of states (10 atoms, 144 k-points, 1,152-point k-mesh for the density of states): 22 s on 16 vCPUs (AMD EPYC).", "Together these used 31 vCPU-minutes."]}}